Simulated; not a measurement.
{"formula": "KTlZnI4", "space_group": "P2_1/m", "property": "electric field gradients and quadrupole couplings", "method": {"name": "r²SCAN+rVV10", "program": "dft", "known_error": "In our tests on 74 crystals, 83 quadrupole couplings of various elements lay typically 10% from the measured ones, and within 25% four times in five, though small ones can be far off."}, "notes": ["The gradients are for atoms at rest. Vzz is the tensor's principal value of largest size. A coupling is the size of eQVzz/h, for the isotope's tabulated quadrupole moment Q (Stone, IAEA, INDC(NDS)-0833, 2021). A site's number counts its element's sites in the structure's order.", "Spin–orbit coupling is left out, which can move the gradients at and beside Tl and I. In our tests it moved some heavy elements' by next to nothing, and Bi's in Bi₂Se₃ by over half.", "We haven't compared a gradient at Tl with measurement, so the known error doesn't cover it.", "The remaining notes are on the crystal's structure and ground state.", "Without spin–orbit coupling, the gap in r²SCAN+rVV10 of a halide of Tl or Pb is typically about 10% too narrow.", "With spin–orbit coupling a gap in r²SCAN+rVV10 is usually too narrow, so it needn't be nearer the real one than the gap without."], "caution": "Some of these results are doubtful; see the notes after them.", "values": {"sites": {"K": {"Vzz_1e21_V_per_m2": 0.73, "asymmetry": 0.9, "isotope": "39K", "quadrupole_coupling_size_MHz": 1.07, "highest_NQR_line_MHz": 0.604}, "Tl": {"Vzz_1e21_V_per_m2": -4.19, "asymmetry": 0.45}, "Zn": {"Vzz_1e21_V_per_m2": 0.84, "asymmetry": 0.55, "isotope": "67Zn", "quadrupole_coupling_size_MHz": 2.48, "highest_NQR_line_MHz": 0.706}, "I1": {"Vzz_1e21_V_per_m2": 37.7, "asymmetry": 0.1, "Vzz_axis": "towards a neighbouring Zn", "isotope": "127I", "quadrupole_coupling_size_MHz": 628, "highest_NQR_line_MHz": 188}, "I2": {"Vzz_1e21_V_per_m2": 37.6, "asymmetry": 0.04, "Vzz_axis": "towards a neighbouring Zn", "isotope": "127I", "quadrupole_coupling_size_MHz": 626, "highest_NQR_line_MHz": 188}, "I3": {"Vzz_1e21_V_per_m2": 22.3, "asymmetry": 0.11, "Vzz_axis": "towards a neighbouring Zn", "isotope": "127I", "quadrupole_coupling_size_MHz": 371, "highest_NQR_line_MHz": 111}}}, "structure": {"cell": {"a": 7.774, "b": 7.93, "c": 9.348, "beta": 107.92}, "sites": [["K", "2e", 0.2295, 0.25, 0.0573], ["Tl", "2e", 0.2521, 0.25, 0.5658], ["Zn", "2e", 0.7789, 0.25, 0.2015], ["I", "2e", 0.5888, 0.25, 0.3862], ["I", "2e", 0.5972, 0.25, 0.9161], ["I", "4f", -0.0045, 0.005, 0.7392]], "relaxed_in": "r²SCAN+rVV10", "starting_structure": "a calculated one from the Alexandria database"}, "ground_state": {"method": "r²SCAN+rVV10", "program": "dft", "energy_above_hull_meV_per_atom": 6, "magnetic_order": "none"}, "notes_on_the_results": {"notes": ["By Löwdin's projections, I1's p orbital along the axis of Vzz holds 1.70 electrons, and the two across it 1.91 each on average; I2's p orbital along the axis of Vzz holds 1.70 electrons, and the two across it 1.93 each on average; I3's p orbital along the axis of Vzz holds 1.77 electrons, and the two across it 1.85 each on average. These counts move charge from anions to cations, so they compare only between sites with like neighbours, and to about 0.03 electron. In our tests such counts followed large changes of a gradient, but not always those of about 10%.", "Where the asymmetry is near 1, Vzz's sign and axis say little."]}, "run_times": {"this_property": ["r²SCAN+rVV10 single point with electric field gradients (14 atoms, 72 k-points): 17 s on 16 vCPUs (Intel Xeon).", "r²SCAN+rVV10 single point (14 atoms, 72 k-points): 23 s on 16 vCPUs (Intel Xeon).", "Together these used 11 vCPU-minutes."]}}